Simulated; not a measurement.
{"material": "amorphous In₂Si₂O₇ on GaSb", "family": "amorphous insulators on silicon, germanium and other cubic channels", "design": {"channel": "GaSb", "host": "Si", "guest": "In", "share": 0.5, "nitrogen": 0}, "what": "one periodic stack of amorphous In₂Si₂O₇ and GaSb(001), with two interfaces", "formula": "Ga48In32O124Sb40Si32", "method": "A stack is periodic, with two abrupt interfaces on GaSb(001), and has no native oxide, interlayer, hydrogen or fixed charge. Both of the channel's faces end in Ga. The insulator has just enough extra anions to take the electrons of the faces' cut bonds. The insulator was melted and quenched between the faces by the learned potential PET-MAD, with every mass set to 25 u, under restraints that keep the channel whole, its back bonds free of anions, the anions apart and the film unpolarised. Then r²SCAN relaxed it for up to about eight steps at one k-point, with the channel's inner planes held, and lined up the two sides by the potentials at their atoms. The insulator's edges are medians over 6 cells of the glass alone, which PET-MAD quenched and r²SCAN relaxed. They are from PBE0 with 1/ε∞ of exact exchange, in one snapshot of PET-MAD's zero-point and 300 K vibrations. The channel's edges are HSE06's at r²SCAN's lattice, with the valence edge raised as spin–orbit coupling raises r²SCAN's. The code is our DFT code, but for the channel's lattice and spin–orbit shift and the glass's ε∞, which are VASP's.", "check_against_measurements": {"summary": "This method failed its check, against internal photoemission from one group on 12 channels and photoemission from seven groups on silicon. Between channels, a change in the insulator's conduction edge over the channel's valence edge was 0.68 eV off (root mean square), where 0.5 was allowed and predicting no change gives 0.70. A change of insulator was 0.69 eV off for electrons, against 0.64, and 0.87 for holes, against 0.92. Without silica, both were about twice as far off as predicting no change. Against internal photoemission, the conduction edges of insulators other than silica lay 0.5 eV too low on silicon, on average, and 0.5 eV too high on germanium. Barriers for holes were 0.7 eV too high on average, and Al₂O₃'s and HfO₂'s on silicon 0.9 to 2.3 eV too high. Nine of the alloy channels weren't compared, SiGe among them. The channel's gap, which the barrier for electrons subtracts, is unchecked, as are the density, the permittivity and the bonds.", "properties": {}}, "caveats": ["The potential feels no long-range field, and it sets where the ions near the interface end up, and so the interface's dipole. Melting eight pairs again in r²SCAN moved their mean barriers by up to 0.7 eV, and the standard errors leave that out.", "A stack has a gap if r²SCAN gives it over 0.3 eV at its one k-point. The others are averaged in, and the mean is unsound if they are the majority.", "By our own rule, a cell is partly crystallised if its cations' strongest Bragg peak is over half a perfect crystal's. Glassy ones have 0.15 to 0.4 of it, and some lie between.", "The hybrid's gaps of these glasses can miss those of real films by about 2 eV either way. Silica's is 9.9 eV against a measured 8.9 (Afanas'ev and Stesmans, 2000)."], "this_stack": {"electron_barrier_ev": null, "hole_barrier_ev": null, "r2scan_gap_at_one_k_point_ev": 0.107}, "mean_of_all_stacks": {"electron_barrier_ev": null, "hole_barrier_ev": null, "percent_with_a_gap": 0.0}, "partly_crystallised": false, "strongest_bragg_peak_of_the_cations": 0.157, "mean_atom_of_the_channel_faces": {"bonds_to_insulator_anions": 2.125, "bonds_to_insulator_cations": 0.0, "bonds_along_the_face": 0.0, "share_with_under_four_bonds": 0.0}, "largest_force_left_ev_angstrom": 0.502, "quench_ps": 14.4, "structure_from_learned_potential": {"lattice_angstrom": [[12.272, 0.0, 0.0], [0.0, 12.272, 0.0], [0.0, 0.0, 36.388]], "sites_fractional": [["Ga", 0.9598, 0.9646, 0.4189], ["Ga", 0.2738, 0.2542, 0.4237], ["Ga", 0.0077, 0.5224, 0.4202], ["Ga", 0.2066, 0.7138, 0.4195], ["Ga", 0.5115, 0.0132, 0.4211], ["Ga", 0.6974, 0.2237, 0.4221], ["Ga", 0.4661, 0.4519, 0.4218], ["Ga", 0.783, 0.7499, 0.4207], ["Sb", 0.1258, 0.3705, 0.3833], ["Sb", 0.3703, 0.1167, 0.3771], ["Sb", 0.1161, 0.8695, 0.3775], ["Sb", 0.3676, 0.6131, 0.3827], ["Sb", 0.6137, 0.3688, 0.3745], ["Sb", 0.8586, 0.1242, 0.3821], ["Sb", 0.6289, 0.8677, 0.3824], ["Sb", 0.8757, 0.6176, 0.3729], ["Ga", 0.9963, 0.2471, 0.341], ["Ga", 0.2433, 0.9942, 0.3374], ["Ga", 0.9984, 0.7477, 0.3351], ["Ga", 0.2447, 0.4938, 0.3387], ["Ga", 0.4914, 0.2415, 0.3356], ["Ga", 0.7442, 0.9955, 0.3386], ["Ga", 0.4982, 0.7462, 0.3411], ["Ga", 0.7432, 0.4937, 0.336], ["Sb", 0.125, 0.125, 0.2951], ["Sb", 0.375, 0.375, 0.2951], ["Sb", 0.125, 0.625, 0.2951], ["Sb", 0.375, 0.875, 0.2951], ["Sb", 0.625, 0.125, 0.2951], ["Sb", 0.875, 0.375, 0.2951], ["Sb", 0.625, 0.625, 0.2951], ["Sb", 0.875, 0.875, 0.2951], ["Ga", 0.0, 0.0, 0.2529], ["Ga", 0.25, 0.25, 0.2529], ["Ga", 0.0, 0.5, 0.2529], ["Ga", 0.25, 0.75, 0.2529], ["Ga", 0.5, 0.0, 0.2529], ["Ga", 0.75, 0.25, 0.2529], ["Ga", 0.5, 0.5, 0.2529], ["Ga", 0.75, 0.75, 0.2529], ["Sb", 0.125, 0.375, 0.2108], ["Sb", 0.375, 0.125, 0.2108], ["Sb", 0.125, 0.875, 0.2108], ["Sb", 0.375, 0.625, 0.2108], ["Sb", 0.625, 0.375, 0.2108], ["Sb", 0.875, 0.125, 0.2108], ["Sb", 0.625, 0.875, 0.2108], ["Sb", 0.875, 0.625, 0.2108], ["Ga", 0.0, 0.25, 0.1686], ["Ga", 0.25, 0.0, 0.1686], ["Ga", 0.0, 0.75, 0.1686], ["Ga", 0.25, 0.5, 0.1686], ["Ga", 0.5, 0.25, 0.1686], ["Ga", 0.75, 0.0, 0.1686], ["Ga", 0.5, 0.75, 0.1686], ["Ga", 0.75, 0.5, 0.1686], ["Sb", 0.125, 0.125, 0.1265], ["Sb", 0.375, 0.375, 0.1265], ["Sb", 0.125, 0.625, 0.1265], ["Sb", 0.375, 0.875, 0.1265], ["Sb", 0.625, 0.125, 0.1265], ["Sb", 0.875, 0.375, 0.1265], ["Sb", 0.625, 0.625, 0.1265], ["Sb", 0.875, 0.875, 0.1265], ["Ga", 0.9913, 0.0081, 0.0859], ["Ga", 0.2451, 0.2549, 0.0823], ["Ga", 0.0081, 0.4943, 0.0799], ["Ga", 0.247, 0.7533, 0.0843], ["Ga", 0.506, 0.9942, 0.0813], ["Ga", 0.7568, 0.2403, 0.0816], ["Ga", 0.501, 0.4977, 0.0836], ["Ga", 0.7479, 0.7516, 0.0826], ["Sb", 0.1279, 0.3671, 0.0338], ["Sb", 0.3724, 0.1273, 0.0417], ["Sb", 0.1267, 0.8937, 0.0472], ["Sb", 0.3734, 0.6266, 0.0435], ["Sb", 0.628, 0.3702, 0.0416], ["Sb", 0.8948, 0.1322, 0.0381], ["Sb", 0.6407, 0.8819, 0.0373], ["Sb", 0.8822, 0.6331, 0.0406], ["Ga", 0.0254, 0.2342, 0.9724], ["Ga", 0.2109, 0.0473, 0.9992], ["Ga", 0.0042, 0.7827, 0.0022], ["Ga", 0.292, 0.4763, 0.9971], ["Ga", 0.4777, 0.2663, 0.9985], ["Ga", 0.8226, 0.9787, 0.9914], ["Ga", 0.5183, 0.7342, 0.0037], ["Ga", 0.7283, 0.5315, 0.0032], ["O", 0.7058, 0.3204, 0.595], ["O", 0.2275, 0.4968, 0.5851], ["O", 0.7647, 0.324, 0.8347], ["O", 0.7933, 0.6502, 0.7825], ["Si", 0.0024, 0.5163, 0.7959], ["In", 0.0939, 0.112, 0.7676], ["In", 0.544, 0.4963, 0.9523], ["O", 0.3909, 0.0735, 0.653], ["O", 0.5092, 0.174, 0.9604], ["In", 0.9692, 0.209, 0.5538], ["O", 0.2933, 0.0322, 0.8398], ["O", 0.9653, 0.6953, 0.6472], ["O", 0.9876, 0.2486, 0.4651], ["O", 0.5723, 0.5782, 0.7138], ["Si", 0.4733, 0.9783, 0.6617], ["Si", 0.774, 0.4437, 0.8184], ["O", 0.4568, 0.7459, 0.9574], ["O", 0.0097, 0.6089, 0.829], ["O", 0.9304, 0.4331, 0.8934], ["O", 0.6992, 0.2191, 0.7022], ["Si", 0.0576, 0.436, 0.9101], ["O", 0.9892, 0.5881, 0.7584], ["In", 0.7363, 0.9577, 0.6386], ["O", 0.1678, 0.7002, 0.61], ["In", 0.0882, 0.8321, 0.501], ["O", 0.8293, 0.944, 0.8741], ["O", 0.5486, 0.6921, 0.8169], ["Si", 0.0679, 0.0198, 0.9339], ["In", 0.5065, 0.6615, 0.8708], ["Si", 0.9025, 0.135, 0.6237], ["O", 0.5227, 0.3913, 0.5402], ["O", 0.428, 0.9317, 0.451], ["O", 0.5864, 0.1342, 0.4352], ["Si", 0.2193, 0.6278, 0.577], ["O", 0.5976, 0.6081, 0.9919], ["In", 0.0795, 0.4605, 0.5471], ["O", 0.649, 0.9835, 0.8086], ["In", 0.1419, 0.9843, 0.8562], ["O", 0.4921, 0.9851, 0.558], ["O", 0.9068, 0.4507, 0.4545], ["O", 0.7213, 0.0125, 0.9575], ["In", 0.0699, 0.0218, 0.6818], ["O", 0.2502, 0.5435, 0.7551], ["O", 0.8979, 0.442, 0.8026], ["In", 0.5109, 0.7427, 0.7085], ["In", 0.2988, 0.8862, 0.7365], ["In", 0.7129, 0.0353, 0.9048], ["O", 0.5084, 0.3878, 0.7385], ["In", 0.6666, 0.3174, 0.7476], ["O", 0.4018, 0.9205, 0.7842], ["O", 0.1764, 0.1848, 0.9759], ["O", 0.1433, 0.8199, 0.7642], ["O", 0.8242, 0.0808, 0.7807], ["O", 0.5645, 0.273, 0.848], ["Si", 0.5834, 0.5102, 0.5418], ["O", 0.6748, 0.9107, 0.5905], ["O", 0.1983, 0.9084, 0.6927], ["O", 0.4196, 0.1422, 0.8017], ["O", 0.5104, 0.6092, 0.5267], ["In", 0.2313, 0.0635, 0.5392], ["O", 0.0987, 0.6266, 0.4356], ["O", 0.9045, 0.3184, 0.9771], ["In", 0.9887, 0.6802, 0.5899], ["Si", 0.9315, 0.8621, 0.8814], ["O", 0.1143, 0.6318, 0.5482], ["O", 0.3748, 0.5252, 0.6974], ["O", 0.0422, 0.54, 0.9382], ["O", 0.9773, 0.1, 0.9508], ["O", 0.2664, 0.9502, 0.5008], ["O", 0.5359, 0.8119, 0.8931], ["O", 0.2528, 0.5461, 0.9505], ["Si", 0.0764, 0.1492, 0.4723], ["O", 0.0715, 0.9178, 0.635], ["In", 0.8008, 0.4335, 0.5654], ["O", 0.1123, 0.7001, 0.9801], ["In", 0.5563, 0.854, 0.7979], ["Si", 0.2565, 0.7472, 0.8843], ["O", 0.1117, 0.1681, 0.7132], ["O", 0.3289, 0.8347, 0.9063], ["O", 0.7278, 0.6425, 0.4481], ["O", 0.9005, 0.7406, 0.8909], ["O", 0.0213, 0.9187, 0.908], ["O", 0.329, 0.6757, 0.5595], ["O", 0.1969, 0.1815, 0.4586], ["Si", 0.0313, 0.8563, 0.7425], ["O", 0.7518, 0.5393, 0.8477], ["O", 0.4825, 0.5193, 0.9001], ["O", 0.7511, 0.1371, 0.8604], ["O", 0.6966, 0.2903, 0.9052], ["O", 0.6337, 0.1892, 0.7801], ["O", 0.0828, 0.1336, 0.5175], ["Si", 0.0338, 0.9365, 0.5922], ["Si", 0.2867, 0.6074, 0.7181], ["O", 0.4151, 0.3967, 0.9749], ["O", 0.1436, 0.3754, 0.7271], ["O", 0.201, 0.8135, 0.8494], ["In", 0.4294, 0.1908, 0.862], ["O", 0.9218, 0.0818, 0.6632], ["O", 0.5796, 0.1653, 0.58], ["O", 0.2878, 0.3378, 0.7818], ["O", 0.3926, 0.3308, 0.4416], ["O", 0.5267, 0.3968, 0.6672], ["O", 0.261, 0.7875, 0.4583], ["O", 0.1608, 0.9682, 0.9596], ["O", 0.1921, 0.6431, 0.6914], ["Si", 0.1419, 0.6254, 0.9465], ["O", 0.3947, 0.3102, 0.6167], ["O", 0.8495, 0.676, 0.7114], ["O", 0.3547, 0.1478, 0.5629], ["O", 0.766, 0.1182, 0.6178], ["Si", 0.2033, 0.422, 0.7645], ["O", 0.4937, 0.8977, 0.6274], ["O", 0.1595, 0.6967, 0.9088], ["Si", 0.1819, 0.2778, 0.6997], ["In", 0.7225, 0.4861, 0.4638], ["O", 0.3112, 0.2595, 0.7088], ["In", 0.5332, 0.3024, 0.4865], ["O", 0.5046, 0.1574, 0.5109], ["Si", 0.5459, 0.8953, 0.5853], ["In", 0.8779, 0.056, 0.8319], ["Si", 0.6926, 0.0707, 0.7783], ["O", 0.0028, 0.8154, 0.7005], ["O", 0.8776, 0.8537, 0.4355], ["In", 0.141, 0.7717, 0.6605], ["Si", 0.7114, 0.1908, 0.5819], ["O", 0.9142, 0.356, 0.5244], ["O", 0.5524, 0.0809, 0.8948], ["O", 0.7172, 0.4843, 0.9532], ["O", 0.7015, 0.3122, 0.4634], ["Si", 0.4951, 0.4707, 0.7027], ["O", 0.9103, 0.8673, 0.9766], ["O", 0.1473, 0.4675, 0.8801], ["Si", 0.9734, 0.3699, 0.4833], ["O", 0.9941, 0.8798, 0.8406], ["O", 0.4459, 0.8982, 0.697], ["O", 0.4651, 0.9574, 0.9459], ["O", 0.6015, 0.0344, 0.6695], ["Si", 0.3426, 0.0344, 0.7993], ["In", 0.6343, 0.6154, 0.7728], ["O", 0.9356, 0.5257, 0.5757], ["O", 0.0316, 0.0372, 0.4553], ["In", 0.231, 0.3356, 0.6058], ["O", 0.9616, 0.0532, 0.5923], ["O", 0.5153, 0.7769, 0.5699], ["O", 0.6101, 0.7735, 0.7509], ["O", 0.5474, 0.4649, 0.4637], ["O", 0.4186, 0.7918, 0.5056], ["O", 0.9406, 0.792, 0.7673], ["O", 0.0448, 0.09, 0.8203], ["Si", 0.8865, 0.6729, 0.7541], ["Si", 0.3468, 0.8698, 0.4784], ["In", 0.3106, 0.4817, 0.8943], ["O", 0.9563, 0.8381, 0.5787], ["Si", 0.4742, 0.0827, 0.9314], ["O", 0.8032, 0.8378, 0.6675], ["Si", 0.4496, 0.8388, 0.9266], ["O", 0.1177, 0.3043, 0.5665], ["Si", 0.4416, 0.7147, 0.54], ["In", 0.892, 0.588, 0.8737], ["O", 0.6183, 0.5217, 0.5855], ["Si", 0.8966, 0.7547, 0.6788], ["O", 0.2533, 0.0454, 0.7655], ["In", 0.2286, 0.2193, 0.921], ["O", 0.1278, 0.0903, 0.8998], ["O", 0.1707, 0.2907, 0.6564], ["Si", 0.6863, 0.2562, 0.8626], ["O", 0.1074, 0.4406, 0.7945], ["O", 0.3598, 0.1146, 0.9105], ["Si", 0.6207, 0.1142, 0.7075], ["O", 0.9313, 0.2529, 0.6091], ["O", 0.0185, 0.9857, 0.7388], ["O", 0.6904, 0.4519, 0.7821], ["O", 0.0884, 0.4267, 0.4917], ["Si", 0.4806, 0.1171, 0.5519], ["O", 0.6614, 0.0241, 0.7367], ["O", 0.3299, 0.6457, 0.8685], ["O", 0.1364, 0.9528, 0.566], ["O", 0.4981, 0.1618, 0.7148], ["In", 0.4103, 0.2509, 0.7575], ["In", 0.5423, 0.3825, 0.6048], ["O", 0.7938, 0.1772, 0.5488], ["In", 0.8151, 0.3589, 0.9345], ["O", 0.3563, 0.718, 0.7308], ["In", 0.4197, 0.2338, 0.6665], ["In", 0.08, 0.755, 0.814], ["O", 0.3241, 0.3137, 0.8851], ["O", 0.0863, 0.3198, 0.9293], ["O", 0.7057, 0.5006, 0.5223]]}, "structure_after_r2scan": {"lattice_angstrom": [[12.272, 0.0, 0.0], [0.0, 12.272, 0.0], [0.0, 0.0, 36.388]], "sites_fractional": [["Ga", 0.9644, 0.977, 0.4199], ["Ga", 0.279, 0.2658, 0.4273], ["Ga", 0.0137, 0.5346, 0.4225], ["Ga", 0.2118, 0.7244, 0.4208], ["Ga", 0.5151, 0.0244, 0.4249], ["Ga", 0.7056, 0.2325, 0.4242], ["Ga", 0.47, 0.4648, 0.4231], ["Ga", 0.7872, 0.7641, 0.4238], ["Sb", 0.1284, 0.3775, 0.3847], ["Sb", 0.3714, 0.1242, 0.3794], ["Sb", 0.1177, 0.8769, 0.3781], ["Sb", 0.3695, 0.6198, 0.3832], ["Sb", 0.6162, 0.3751, 0.3754], ["Sb", 0.8608, 0.1311, 0.382], ["Sb", 0.6284, 0.8749, 0.3839], ["Sb", 0.8784, 0.6265, 0.3744], ["Ga", 0.0002, 0.2514, 0.3411], ["Ga", 0.2479, 0.9989, 0.3379], ["Ga", 0.0024, 0.7528, 0.3356], ["Ga", 0.2479, 0.4973, 0.3391], ["Ga", 0.4946, 0.2446, 0.3367], ["Ga", 0.7462, 0.9989, 0.3392], ["Ga", 0.5014, 0.7502, 0.3411], ["Ga", 0.748, 0.4989, 0.3368], ["Sb", 0.125, 0.125, 0.2951], ["Sb", 0.375, 0.375, 0.2951], ["Sb", 0.125, 0.625, 0.2951], ["Sb", 0.375, 0.875, 0.2951], ["Sb", 0.625, 0.125, 0.2951], ["Sb", 0.875, 0.375, 0.2951], ["Sb", 0.625, 0.625, 0.2951], ["Sb", 0.875, 0.875, 0.2951], ["Ga", 0.0, 0.0, 0.2529], ["Ga", 0.25, 0.25, 0.2529], ["Ga", 0.0, 0.5, 0.2529], ["Ga", 0.25, 0.75, 0.2529], ["Ga", 0.5, 0.0, 0.2529], ["Ga", 0.75, 0.25, 0.2529], ["Ga", 0.5, 0.5, 0.2529], ["Ga", 0.75, 0.75, 0.2529], ["Sb", 0.125, 0.375, 0.2108], ["Sb", 0.375, 0.125, 0.2108], ["Sb", 0.125, 0.875, 0.2108], ["Sb", 0.375, 0.625, 0.2108], ["Sb", 0.625, 0.375, 0.2108], ["Sb", 0.875, 0.125, 0.2108], ["Sb", 0.625, 0.875, 0.2108], ["Sb", 0.875, 0.625, 0.2108], ["Ga", 0.0, 0.25, 0.1686], ["Ga", 0.25, 0.0, 0.1686], ["Ga", 0.0, 0.75, 0.1686], ["Ga", 0.25, 0.5, 0.1686], ["Ga", 0.5, 0.25, 0.1686], ["Ga", 0.75, 0.0, 0.1686], ["Ga", 0.5, 0.75, 0.1686], ["Ga", 0.75, 0.5, 0.1686], ["Sb", 0.125, 0.125, 0.1265], ["Sb", 0.375, 0.375, 0.1265], ["Sb", 0.125, 0.625, 0.1265], ["Sb", 0.375, 0.875, 0.1265], ["Sb", 0.625, 0.125, 0.1265], ["Sb", 0.875, 0.375, 0.1265], ["Sb", 0.625, 0.625, 0.1265], ["Sb", 0.875, 0.875, 0.1265], ["Ga", 0.9972, 0.0045, 0.0865], ["Ga", 0.2469, 0.2533, 0.0838], ["Ga", 0.0057, 0.4951, 0.0812], ["Ga", 0.2467, 0.7534, 0.0853], ["Ga", 0.5074, 0.9951, 0.0823], ["Ga", 0.7572, 0.2424, 0.0836], ["Ga", 0.503, 0.4958, 0.0848], ["Ga", 0.7514, 0.7499, 0.0832], ["Sb", 0.129, 0.3672, 0.0364], ["Sb", 0.3781, 0.131, 0.043], ["Sb", 0.1337, 0.8954, 0.0467], ["Sb", 0.3763, 0.6266, 0.0459], ["Sb", 0.6305, 0.3693, 0.0429], ["Sb", 0.891, 0.129, 0.0409], ["Sb", 0.6454, 0.8844, 0.0386], ["Sb", 0.8842, 0.6312, 0.0407], ["Ga", 0.0348, 0.2325, 0.9702], ["Ga", 0.2217, 0.0541, 0.0009], ["Ga", 0.0093, 0.7783, 0.0045], ["Ga", 0.299, 0.4766, 0.999], ["Ga", 0.4847, 0.2674, 0.9996], ["Ga", 0.8238, 0.9741, 0.9926], ["Ga", 0.5209, 0.7355, 0.0068], ["Ga", 0.7277, 0.5286, 0.0051], ["O", 0.7196, 0.3399, 0.5951], ["O", 0.234, 0.5087, 0.5867], ["O", 0.7847, 0.3449, 0.8437], ["O", 0.7875, 0.6711, 0.7818], ["Si", 0.9938, 0.536, 0.793], ["In", 0.1195, 0.1407, 0.7682], ["In", 0.5435, 0.5068, 0.9529], ["O", 0.3981, 0.0984, 0.6494], ["O", 0.5117, 0.1721, 0.9623], ["In", 0.9756, 0.225, 0.5541], ["O", 0.3057, 0.0325, 0.8391], ["O", 0.9721, 0.7173, 0.648], ["O", 0.9937, 0.2628, 0.4685], ["O", 0.6194, 0.5223, 0.7217], ["Si", 0.4748, 0.0001, 0.6612], ["Si", 0.7708, 0.4596, 0.823], ["O", 0.4488, 0.7486, 0.963], ["O", 0.0141, 0.6186, 0.8288], ["O", 0.9364, 0.4452, 0.897], ["O", 0.691, 0.2327, 0.7083], ["Si", 0.0649, 0.4384, 0.9116], ["O", 0.9829, 0.6174, 0.7582], ["In", 0.7366, 0.9824, 0.6393], ["O", 0.1789, 0.7103, 0.6138], ["In", 0.0861, 0.8441, 0.4978], ["O", 0.8498, 0.9646, 0.8815], ["O", 0.5539, 0.7007, 0.8155], ["Si", 0.0826, 0.0164, 0.9354], ["In", 0.5121, 0.6664, 0.8678], ["Si", 0.9144, 0.1576, 0.6259], ["O", 0.5326, 0.4092, 0.5403], ["O", 0.4319, 0.9533, 0.4577], ["O", 0.5956, 0.1422, 0.437], ["Si", 0.2334, 0.6404, 0.5803], ["O", 0.6012, 0.61, 0.9939], ["In", 0.0888, 0.4822, 0.5473], ["O", 0.6399, 0.9895, 0.81], ["In", 0.1545, 0.9909, 0.8549], ["O", 0.4964, 0.0093, 0.558], ["O", 0.9105, 0.4628, 0.4554], ["O", 0.7274, 0.0209, 0.9598], ["In", 0.0816, 0.0389, 0.6838], ["O", 0.2648, 0.5325, 0.7529], ["O", 0.888, 0.4659, 0.8019], ["In", 0.5569, 0.7487, 0.6856], ["In", 0.326, 0.885, 0.7339], ["In", 0.7318, 0.0671, 0.9081], ["O", 0.4894, 0.378, 0.7427], ["In", 0.6559, 0.333, 0.753], ["O", 0.4123, 0.9363, 0.7826], ["O", 0.1851, 0.191, 0.9765], ["O", 0.1466, 0.8392, 0.768], ["O", 0.8287, 0.0576, 0.7816], ["O", 0.5831, 0.2889, 0.8569], ["Si", 0.5944, 0.5276, 0.5414], ["O", 0.6822, 0.9399, 0.5898], ["O", 0.2068, 0.9201, 0.6965], ["O", 0.4321, 0.1595, 0.8053], ["O", 0.5193, 0.6268, 0.5281], ["In", 0.2412, 0.0869, 0.5391], ["O", 0.1024, 0.6408, 0.4381], ["O", 0.9149, 0.3134, 0.9791], ["In", 0.0076, 0.705, 0.5912], ["Si", 0.9418, 0.871, 0.8856], ["O", 0.134, 0.6518, 0.5497], ["O", 0.4071, 0.5446, 0.7006], ["O", 0.0575, 0.5323, 0.9436], ["O", 0.9903, 0.0942, 0.9532], ["O", 0.2616, 0.9583, 0.505], ["O", 0.5416, 0.7998, 0.8994], ["O", 0.2658, 0.5475, 0.953], ["Si", 0.0813, 0.1622, 0.4743], ["O", 0.0741, 0.929, 0.6395], ["In", 0.8106, 0.4598, 0.5664], ["O", 0.1213, 0.6971, 0.9836], ["In", 0.5671, 0.8573, 0.7889], ["Si", 0.2598, 0.748, 0.8859], ["O", 0.1267, 0.1848, 0.712], ["O", 0.3326, 0.834, 0.9085], ["O", 0.7387, 0.6591, 0.453], ["O", 0.9046, 0.7496, 0.893], ["O", 0.0383, 0.9102, 0.9128], ["O", 0.3486, 0.688, 0.5672], ["O", 0.2049, 0.1979, 0.4643], ["Si", 0.0387, 0.8789, 0.7451], ["O", 0.7544, 0.5564, 0.8526], ["O", 0.4869, 0.5273, 0.901], ["O", 0.7604, 0.1374, 0.8547], ["O", 0.735, 0.2544, 0.9085], ["O", 0.6634, 0.2018, 0.7872], ["O", 0.0826, 0.1372, 0.519], ["Si", 0.057, 0.965, 0.5964], ["Si", 0.3105, 0.6179, 0.721], ["O", 0.4233, 0.4, 0.9784], ["O", 0.1349, 0.3959, 0.7171], ["O", 0.2004, 0.8158, 0.8525], ["In", 0.4489, 0.1974, 0.864], ["O", 0.9398, 0.1152, 0.6662], ["O", 0.5885, 0.1881, 0.5817], ["O", 0.2409, 0.3156, 0.7753], ["O", 0.3978, 0.3446, 0.4443], ["O", 0.5347, 0.392, 0.6698], ["O", 0.2632, 0.8067, 0.4582], ["O", 0.1776, 0.9723, 0.9619], ["O", 0.2163, 0.6553, 0.6933], ["Si", 0.1529, 0.6235, 0.9496], ["O", 0.4046, 0.3346, 0.6159], ["O", 0.8476, 0.7097, 0.7111], ["O", 0.3639, 0.1783, 0.5619], ["O", 0.7761, 0.1423, 0.6203], ["Si", 0.188, 0.4261, 0.7573], ["O", 0.501, 0.9238, 0.6261], ["O", 0.167, 0.6933, 0.9116], ["Si", 0.1832, 0.2944, 0.693], ["In", 0.7296, 0.4991, 0.4634], ["O", 0.3127, 0.2895, 0.7032], ["In", 0.5404, 0.3204, 0.4863], ["O", 0.5198, 0.1773, 0.5117], ["Si", 0.5538, 0.92, 0.5846], ["In", 0.8941, 0.0506, 0.8311], ["Si", 0.6975, 0.0753, 0.7818], ["O", 0.0143, 0.831, 0.7036], ["O", 0.881, 0.869, 0.4381], ["In", 0.1549, 0.7841, 0.6645], ["Si", 0.7229, 0.2095, 0.583], ["O", 0.9195, 0.3759, 0.526], ["O", 0.5645, 0.0832, 0.8971], ["O", 0.7147, 0.4754, 0.9557], ["O", 0.7077, 0.3254, 0.4643], ["Si", 0.5094, 0.463, 0.7072], ["O", 0.9131, 0.8639, 0.9801], ["O", 0.1535, 0.4714, 0.8816], ["Si", 0.9781, 0.3861, 0.4849], ["O", 0.9992, 0.8905, 0.8437], ["O", 0.4474, 0.9231, 0.6955], ["O", 0.4693, 0.9567, 0.9474], ["O", 0.6045, 0.0544, 0.671], ["Si", 0.3591, 0.0481, 0.7995], ["In", 0.631, 0.6198, 0.7693], ["O", 0.947, 0.5525, 0.5758], ["O", 0.041, 0.0533, 0.4543], ["In", 0.2451, 0.3396, 0.6005], ["O", 0.9673, 0.0682, 0.5959], ["O", 0.5294, 0.8003, 0.569], ["O", 0.6018, 0.7684, 0.7443], ["O", 0.5542, 0.4823, 0.464], ["O", 0.413, 0.802, 0.5084], ["O", 0.9399, 0.819, 0.7689], ["O", 0.0596, 0.0968, 0.8194], ["Si", 0.8799, 0.7036, 0.7542], ["Si", 0.3463, 0.8842, 0.4814], ["In", 0.3176, 0.4867, 0.8942], ["O", 0.0042, 0.863, 0.5744], ["Si", 0.482, 0.0807, 0.9323], ["O", 0.8261, 0.8778, 0.6675], ["Si", 0.4517, 0.8353, 0.9297], ["O", 0.1257, 0.3205, 0.5628], ["Si", 0.4508, 0.7308, 0.5426], ["In", 0.901, 0.5986, 0.8741], ["O", 0.6317, 0.537, 0.5851], ["Si", 0.9064, 0.7827, 0.6792], ["O", 0.2784, 0.0823, 0.765], ["In", 0.238, 0.2198, 0.9204], ["O", 0.1373, 0.0879, 0.9008], ["O", 0.1717, 0.2924, 0.6495], ["Si", 0.7075, 0.2572, 0.8636], ["O", 0.0934, 0.4559, 0.7867], ["O", 0.3698, 0.1163, 0.9105], ["Si", 0.6152, 0.1262, 0.7109], ["O", 0.9411, 0.2735, 0.6086], ["O", 0.0354, 0.0092, 0.7411], ["O", 0.6755, 0.4588, 0.792], ["O", 0.092, 0.4469, 0.4919], ["Si", 0.4896, 0.1412, 0.5525], ["O", 0.6551, 0.0365, 0.7403], ["O", 0.3338, 0.6489, 0.8689], ["O", 0.1698, 0.0128, 0.5822], ["O", 0.489, 0.1635, 0.7169], ["In", 0.3847, 0.2455, 0.755], ["In", 0.554, 0.3945, 0.6028], ["O", 0.803, 0.1888, 0.5497], ["In", 0.8256, 0.3645, 0.9365], ["O", 0.3681, 0.7235, 0.7392], ["In", 0.4318, 0.2523, 0.6655], ["In", 0.0819, 0.7661, 0.8142], ["O", 0.3353, 0.3181, 0.8866], ["O", 0.0898, 0.3163, 0.9275], ["O", 0.7154, 0.5173, 0.5217]]}, "definitions": "The barrier for holes is the channel's valence edge less the insulator's, and that for electrons is the insulator's conduction edge less the channel's. By our own rule, the glass's valence edge passes over one filled level for every 20 anions, which in oxides usually puts it 0.2 to 0.7 eV under the highest, and with nitrogen can put it further. Its conduction edge passes over up to as many empty levels that are spread over fewer than ten atoms.", "notes_on_the_results": {"why_null": "Most of this design's stacks have no gap, so charge can cross their interfaces and pin the line-up. The mean barriers are left null, as are those of each stack with no gap."}, "run_times": ["r²SCAN and HSE06 on the channel's crystal in our DFT code (8 atoms): 64 s on 16 vCPUs (AMD EPYC).", "melt, quench and vibrations of the glass with PET-MAD, 6 runs (121 atoms): 1,505 to 3,036 s each on 4 vCPUs (AMD EPYC, Intel Xeon).", "r²SCAN relaxation of the glass in our DFT code, 6 runs (121 atoms): 483 to 802 s each on 16 vCPUs (AMD EPYC, Intel Xeon).", "levels of the glass in our DFT code, once with HSE06 and twice with dielectric-dependent PBE0, 6 runs (121 atoms): 249 to 633 s each on 16 vCPUs (AMD EPYC, Intel Xeon).", "melt and quench of the insulator on the channel with PET-MAD, 10 runs (276 atoms): 669 to 1,914 s each on 16 vCPUs (AMD EPYC, Intel Xeon).", "r²SCAN relaxation of the stack in our DFT code, 10 runs (276 atoms): 491 to 1,558 s each on 16 vCPUs (AMD EPYC, Intel Xeon)."]}